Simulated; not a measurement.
{"formula": "NbO2F", "space_group": "Ima2", "property": "band gap", "method": {"name": "HSE06, without phonons or spin–orbit coupling, but for the values that name the coupling", "program": "dft", "known_error": "In our tests on 25 oxides of early transition metals to which it gave 2 to 4 eV, HSE06 missed the measured gap, mostly an edge of absorption, by 0.4 eV on average, and was usually too wide."}, "values": {"band_gap_eV": 3.74, "gap_type": "direct", "valence_top_at": "Γ", "conduction_bottom_at": "Γ", "least_direct_gap_eV": 3.74, "band_gap_with_spin_orbit_eV": 3.73}, "measured": ["Measured on NbO2F (alloy, Pm-3m): band gap 3.1 eV (diffuse reflectance).", "Measured on NbO2F (alloy, Pm-3m): band gap 3.29 eV (UV-vis diffuse reflectance)."], "structure": {"cell": {"a": 5.625, "b": 5.569, "c": 7.643}, "sites": [["Nb", "4b", 0.25, 0.218, 0], ["O", "4a", 0, 0, 0.0402], ["O", "4b", 0.25, 0.1971, 0.7618], ["F", "4a", 0, 0, 0.4856]], "relaxed_in": "r²SCAN", "starting_structure": "a calculated one from the Alexandria database"}, "ground_state": {"method": "r²SCAN", "program": "dft", "energy_above_hull_meV_per_atom": 37, "band_gap_eV": 2.73, "magnetic_order": "none"}, "notes_on_the_results": {"notes": ["The gap with spin–orbit coupling is HSE06's, less the 0.01 eV that the coupling takes from the gap in r²SCAN on this structure.", "The remaining notes are on the crystal's structure and ground state.", "The crystal lies 37 meV per atom above another structure of this formula, one from our own calculations in space group P3_121."]}, "run_times": {"this_property": ["HSE06 single point with band energies (8 atoms, 4×4×4 k-mesh, bands at 3 k-points): 14 s on 16 vCPUs (AMD EPYC).", "r²SCAN+SOC single point with band energies (8 atoms, 4×4×4 k-mesh, with a search for the band edges over many further k-points): 14 s on 16 vCPUs (AMD EPYC).", "Together these used 7.5 vCPU-minutes.", "Of these, the runs added for a study of the band edges with spin–orbit coupling (methods run: r²SCAN+SOC) used 3.7 vCPU-minutes.", "A calculation may also rest on runs that weren't added for it."]}}